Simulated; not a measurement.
{"formula": "Nb5Fe6Al", "space_group": "Immm", "property": "plasma frequency and Fermi velocity", "method": {"name": "r²SCAN", "program": "The DFT code and BoltzTraP2 26.3.1", "known_error": "In our tests on 28 metals, its plasma frequencies missed the measured ones by 13% in the median and were mostly too high, most of all in the magnets Fe and FeSn, at 1.7 and 2.6 times the measured."}, "notes": ["BoltzTraP2 interpolated the bands from 5021 irreducible k-points. The sums over the Fermi surface are at 300 K, without spin–orbit coupling. The plasma frequency is Drude's, unscreened. All electrons are taken to have one mean free path λ, which isn't calculated. Correlations that make electrons heavier are left out.", "These are the figures of the magnetic order that is given, and can change much with that order.", "The remaining notes are on the crystal's structure and ground state.", "r²SCAN puts the magnetic metals Cr, Fe and Co too low in energy beside many of their compounds, so one that has been made can seem unstable, most of all where that element is among its competing phases.", "r²SCAN can give a metal moments that are too large, or that the real one lacks, and can choose the wrong order."], "structure": {"cell": {"a": 4.335, "b": 5.961, "c": 13.135}, "sites": [["Nb", "2a", 0, 0, 0], ["Nb", "4i", 0, 0, 0.3397], ["Nb", "4j", 0.5, 0, 0.1688], ["Fe", "4h", 0, 0.252, 0.5], ["Fe", "8l", 0, 0.2501, 0.166], ["Al", "2d", 0.5, 0, 0.5]], "relaxed_in": "r²SCAN", "starting_structure": "a guess, made by putting other elements into a known structure and scaling its cell"}, "values": {"plasma_frequency_eV": 2.18, "rms_fermi_velocity_1e5_m_per_s": 1.96, "resistivity_times_mean_free_path_1e-16_ohm_m2": 22.2, "lowest_plasma_frequency_eV": 2.05, "highest_plasma_frequency_eV": 2.35, "resistivity_times_mean_free_path_along_best_axis_1e-16_ohm_m2": 19.9, "resistivity_times_mean_free_path_along_worst_axis_1e-16_ohm_m2": 25.4}, "ground_state": {"method": "r²SCAN", "program": "dft", "energy_above_hull_meV_per_atom": 102, "magnetic_order": "antiferromagnetic"}, "notes_on_the_results": {"notes": ["The plasma frequency is 2.35 eV along a, 2.12 along b and 2.05 along c, with a root mean square of 2.18. On their own k-mesh, these sums have 0.67 states per eV and atom at the Fermi level.", "The resistivity times λ is 19.9 × 10⁻¹⁶ Ω m² along a, 22.0 along b and 25.4 along c, with a harmonic mean of 22.2."]}, "run_times": {"this_property": ["r²SCAN single point with band energies, 43 runs (24 atoms, 270 k-points, spin-polarised): from 75 s (bands at 160 k-points) to 5.9 min (bands at 264 k-points) on 16 vCPUs, summing to 1.8 h.", "BoltzTraP2, band interpolation and Boltzmann transport, 5 runs (24 atoms): from 4 s (28 bands, 50 irreducible k-points) to 24 s (30 bands, 1,881 irreducible k-points) on 4 vCPUs (Intel Xeon), summing to 45 s.", "BoltzTraP2, band interpolation and Boltzmann transport (24 atoms, 30 bands, 5,021 irreducible k-points): 92 s on 32 vCPUs (Intel Xeon).", "Together these used 29 vCPU-hours."]}}